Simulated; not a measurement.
{"formula": "CdZnSe2", "space_group": "Cm", "property": "point defect", "of": {"defect": "Se on Zn's site", "site": ["Zn", "2a", 0.7485, 0, 0.2447]}, "method": {"name": "HSE06 supercell at one k-point, with the atoms held where r²SCAN+rVV10 left them after a search in PBEsol, and corrected for its size", "program": "VASP 6.6.1, with our DFT code for the band gap and the permittivities, and pydefect 0.10.1 for the correction", "known_error": "This sort of defect wasn't checked systematically, but donors' levels deeper than 0.1 eV were 0.3 eV from measured ones on average, and anion vacancies' 0.5 eV."}, "notes": ["Charges from +4 to −2 were calculated, in a supercell of 48 atoms whose images lie 11.0 Å apart. There, at one mean-value k-point, away from Γ, VASP relaxed 28 defect structures with PBEsol, and then, with r²SCAN+rVV10, the best at each charge that the defect held. A relaxation stops, often at its first step in the second functional, once it is predicted to gain under 4 meV more in the first or 8 meV in the second, and that gain is counted. One that runs out of steps may have up to 50 meV left. The size correction (after Kumagai and Oba) uses a static permittivity of 9.7 to 9.8 by axis. Of two sites it is on the one that is lowest at a charge of +4, by 0.01 eV in PBEsol. Its other charges were started only there, and on another site its levels may differ.", "Only the nearest neighbours are listed, so longer bonds may be left out.", "The remaining notes are on the crystal's structure and ground state.", "The gap in r²SCAN+rVV10 is typically 20 to 30% too narrow, by our tests."], "caution": "Some of these results are doubtful; see the notes after them.", "values": {"host_band_gap_eV": 1.85, "stable_charges": [2, 1, 0, -2], "further_charges_may_be_stable": true, "transition_levels": [{"charges": "+2/+1", "above_valence_band_eV": 0.1, "below_conduction_band_eV": 1.74}, {"charges": "+1/0", "above_valence_band_eV": 0.5, "below_conduction_band_eV": 1.35}, {"charges": "0/-2", "above_valence_band_eV": 1.65, "below_conduction_band_eV": 0.2}]}, "structure": {"cell": {"a": 13.726, "b": 4.123, "c": 7.23, "beta": 99.62}, "sites": [["Cd", "2a", 0, 0, 0], ["Cd", "2a", 0.2438, 0, 0.7335], ["Zn", "2a", 0.4926, 0, 0.484], ["Zn", "2a", 0.7485, 0, 0.2447], ["Se", "2a", 0.1949, 0, 0.0709], ["Se", "2a", 0.4381, 0, 0.7878], ["Se", "2a", 0.6731, 0, 0.5285], ["Se", "2a", 0.9295, 0, 0.3179]], "relaxed_in": "r²SCAN+rVV10", "starting_structure": "a calculated one from the Alexandria database"}, "ground_state": {"method": "r²SCAN+rVV10", "program": "our DFT code", "energy_above_hull_meV_per_atom": 10, "magnetic_order": "none"}, "notes_on_the_results": {"notes": ["VASP then ran HSE06 on five of the defect's structures and on the perfect cell, with the atoms held. Those are the states that were stable in r²SCAN or might become so, and the hybrid hasn't tested any other charge. The valence-band top is the perfect cell's highest level, moved by r²SCAN's step from its k-point to the true top, and the gap of 1.8 eV is HSE06's by our DFT code.", "As the Fermi level rises through the gap, the defect's charge goes from +2 to +1, then 0, then −2. (+2/+1) lies 0.10 eV above the valence-band top and 1.74 eV below the conduction-band bottom. (+1/0) lies 0.50 eV above the valence-band top and 1.35 eV below the conduction-band bottom. (0/−2) lies 1.65 eV above the valence-band top and 0.20 eV below the conduction-band bottom. It takes more than one electron at once, but there the charge −1 lies 0.06 eV higher, so near that a negative U isn't shown.", "Counting from the valence-band top, the study from r²SCAN+rVV10's energies, in the same gap, has (+2/+1) at 0.07 eV; (+1/0) at 0.53 eV; (0/−2) at 1.52 eV.", "At a charge of +2, it has 4 Se at 2.56 to 2.62 Å, where Zn had 4 Se at 2.46 Å. At a charge of +1, with one unpaired electron and 84% of the atoms' spin on two Se, it has 4 Se at 2.52 to 3.05 Å, where Zn had 4 Se at 2.46 Å, and lies 0.6 Å off the site. At a charge of 0, it has 3 Se at 2.53 to 2.57 Å, where Zn had 4 Se at 2.46 Å (of which 1 Se is now 3.32 Å away), and lies 0.9 Å off the site. At a charge of −2, it has 2 Se at 2.49 to 2.90 Å and 2 Cd at 2.72 Å, where Zn had 4 Se at 2.46 Å (of which 2 Se are now 3.44 Å away), and lies 1.7 Å off the site, and one Se atom has moved 1.4 Å away from the defect's site.", "That near the valence-band top, and at so high a charge, (+2/+1) may not lie in the gap at all, given the error of the correction for the cell's size. That near the conduction-band bottom, and at so high a charge, (0/−2) may not lie in the gap at all, given the error of the correction for the cell's size.", "The remaining notes are on the crystal's structure and ground state.", "Another structure of this formula, one built by analogy in space group I-42d, lies 5 meV per atom below the crystal."]}, "run_times": {"this_property": ["Our DFT code, r²SCAN single point, 2 runs (8 atoms): 9 s (48 k-points) and 24 s (200 k-points) on 4 vCPUs (AMD EPYC).", "Our DFT code, r²SCAN single point with band energies, 3 runs (8 atoms): from 8 s (48 k-points, bands at 5 k-points) to 26 s (48 k-points, bands at 108 k-points) on 4 vCPUs (AMD EPYC), summing to 51 s.", "Our DFT code, HSE06 single point (8 atoms, 80 k-points): 1.8 min on 16 vCPUs (AMD EPYC).", "Our DFT code, r²SCAN DFPT Γ-point phonons, permittivity and Born charges with their ground state (8 atoms, 128 k-points, 363-point k-mesh for the density and further k-points of its own for the field's response): 2.2 min on 16 vCPUs (AMD EPYC).", "pydefect, finite-size charge corrections, 30 runs: 2 to 3 s each on 4 vCPUs, summing to 67 s.", "Its runs, timed or not, include those on the perfect crystal, and the semilocal search for the defect's structures."]}}